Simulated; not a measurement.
{"formula": "Ca3Mg2Cu2Sb4", "space_group": "P-3m1", "property": "dielectric response", "method": {"name": "r²SCAN perturbation theory for the field, and r²SCAN+rVV10 finite displacements for the vibrations, at 0 K", "program": "dft", "known_error": "In our tests against measurements, in r²SCAN, electronic permittivities over 5, in transition metals' compounds, were typically 16% too high (12 crystals), and static ones under 20 in those compounds were 13% off (10, mostly measured at room temperature)."}, "notes": ["In our tests on crystals that have gaps under 1.5 eV and no Pb or Bi, the electronic permittivity was up to 40% off.", "Our six compounds of Cu had electronic permittivities 15 to 38% too high.", "The indices and the reflectance, at normal incidence, hold well below the gap and above the vibrations, and the polarisability is by Clausius and Mossotti's relation. A single permittivity is a mean over directions, and the single index and the reflectance follow from the mean electronic permittivity. The principal indices are listed lowest first, and the birefringence is their spread.", "Tensors have x along a and y in the plane of a and b, and a Born tensor is that of the atom at its site's listed position, with a row for each direction of the field. An element's sites are numbered in the structure's order.", "The listed frequencies are harmonic, at Γ and transverse, with each degenerate set given once. Stability away from Γ wasn't calculated.", "The values leave out spin–orbit coupling.", "The remaining notes are on the crystal's structure and ground state.", "With spin–orbit coupling a gap in r²SCAN+rVV10 is usually too narrow, so it needn't be nearer the real one than the gap without."], "caution": "Some of these results are doubtful; see the notes after them.", "values": {"static_permittivity": 18.0, "electronic_permittivity": 11.6, "ionic_permittivity": 6.46, "refractive_index": 3.4, "principal_refractive_indices": [3.274, 3.46, 3.46], "birefringence": 0.186, "reflectance_below_the_gap": 0.297, "electronic_polarisability_Å3_per_formula_unit": 51.3, "static_permittivity_tensor": [[17.0, 0, 0], [0, 17.0, 0], [0, 0, 20.1]], "electronic_permittivity_tensor": [[12.0, 0, 0], [0, 12.0, 0], [0, 0, 10.7]], "born_charges_e": [{"site": "Ca1", "mean": 2.46, "tensor": [[2.36, 0, 0], [0, 2.36, 0], [0, 0, 2.66]]}, {"site": "Ca2", "mean": 2.46, "tensor": [[2.31, 0, 0], [0, 2.31, 0], [0, 0, 2.78]]}, {"site": "Mg", "mean": 1.7, "tensor": [[1.7, 0, 0], [0, 1.7, 0], [0, 0, 1.71]]}, {"site": "Cu", "mean": 0.52, "tensor": [[0.62, 0, 0], [0, 0.62, 0], [0, 0, 0.32]]}, {"site": "Sb1", "mean": -2.91, "tensor": [[-2.96, 0, 0], [0, -2.96, 0], [0, 0, -2.83]]}, {"site": "Sb2", "mean": -3.0, "tensor": [[-2.84, 0, 0], [0, -2.84, 0], [0, 0, -3.3]]}], "infrared_active_frequencies_cm-1": [52, 56, 79, 140, 150, 163, 184, 222, 250, 261], "permittivity_that_each_adds": [0.0, 0.76, 0.14, 0.12, 1.84, 2.14, 0.66, 0.01, 0.71, 0.09], "other_optical_frequencies_cm-1": [51, 64, 78, 88, 120, 150, 185, 207, 236, 269], "highest_polar_longitudinal_frequency_cm-1": 266}, "structure": {"cell": {"a": 4.508, "c": 15.697}, "sites": [["Ca", "1a", 0, 0, 0], ["Ca", "2c", 0, 0, 0.2564], ["Mg", "2d", "1/3", "2/3", 0.4381], ["Cu", "2d", "1/3", "2/3", 0.8702], ["Sb", "2d", "1/3", "2/3", 0.1278], ["Sb", "2d", "1/3", "2/3", 0.6244]], "relaxed_in": "r²SCAN+rVV10", "starting_structure": "a calculated one from the Alexandria database"}, "ground_state": {"method": "r²SCAN+rVV10", "program": "dft", "energy_above_hull_meV_per_atom": 13, "magnetic_order": "none"}, "notes_on_the_results": {"notes": ["The least direct gap is only 1.13 eV in r²SCAN+rVV10, whose gaps are usually too narrow, so the electronic permittivity and the figures that grow with it may be too large. In our tests r²SCAN's ε∞ was 7% above measurement in GaAs, but 29% in Cu₂O, whose band edge has d states.", "Of the 6.46 that the ions add to the mean permittivity, 2.14 comes from the vibration at 163 cm⁻¹ (kinetic energy 76% Ca and 17% Sb), 1.84 from that at 150 cm⁻¹ (83% Ca) and 0.76 from that at 56 cm⁻¹ (76% Cu and 21% Sb). The polar vibrations' mean frequency, weighted by what each adds and taken over inverse squares, is 118 cm⁻¹.", "The lowest optical vibration's kinetic energy is 60% Sb, 26% Cu and 12% Ca, and the highest one's 89% Mg and 11% Sb.", "The structure's symmetry forbids piezoelectricity.", "The remaining notes are on the crystal's structure and ground state.", "In r²SCAN+rVV10, a gap as narrow as this crystal's is often half the real one, or less."]}, "run_times": {"this_property": ["r²SCAN+rVV10 finite-difference Γ-point phonons with their ground state (11 atoms, 98 k-points): 53 s on 16 vCPUs (AMD EPYC).", "r²SCAN DFPT permittivity and Born charges with their ground state (11 atoms, 98 k-points, 300-point k-mesh for the density and further k-points of its own for the field's response): 1.9 min on 16 vCPUs (AMD EPYC).", "Together these used 45 vCPU-minutes."]}}